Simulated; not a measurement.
{"material": "Al₀.₁₈₇₅Ga₀.₈₁₂₅P₀.₅Sb₀.₅/ZnS₀.₃₇₅Se₀.₆₂₅ on Ge(110)", "family": "junctions between semiconductors of different families", "design": {"substrate": "Ge", "face": "110", "first": "Al0.1875Ga0.8125P0.5Sb0.5", "second": "ZnS0.375Se0.625"}, "junction": "Al₀.₁₈₇₅Ga₀.₈₁₂₅P₀.₅Sb₀.₅/ZnS₀.₃₇₅Se₀.₆₂₅ on Ge(110)", "substrate": "Ge", "face": "110", "method": "VASP. Each layer is strained to the substrate's lattice and relaxed in r²SCAN+rVV10. Its band edges are HSE06's, plus the shift that spin–orbit coupling gives the valence edge in r²SCAN. A superlattice of the two, relaxed in r²SCAN, lines them up. An alloy's conduction edge is the centre of its lowest unfolded valley. Its valence edge comes from the centre of its cell's three top levels, split again by the standard three-band formula, with its parents' calculated splitting under this strain and the cell's own strength of spin–orbit coupling.", "check_against_measurements": {"summary": "Against 14 measured junctions between families, the barrier for holes missed by 0.38 eV on average and by up to 0.75. Ten have germanium or its tin alloy as one side, six of them from one laboratory, and all ten steps came out too large in size. Only two join a III–V to a II–VI, and both came out about 0.2 eV too small. The other two, with silicon and copper chloride, came out 0.6 eV too small, and silicon-rich layers were left out of these rules after that was seen. Ten were measured on (001), where the offset depends on the interface's make-up, and all were calculated on (110). Barriers for electrons missed by 0.34 on average, their changes were no better than predicting none, and the gaps weren't scored.", "properties": {"barrier for holes": {"bar": "missed, with values 0.38 eV off on average against a bar of 0.34, though its error in a change is 0.17 where predicting no change has 0.49", "least_change_taken_as_resolved": "0.65 eV"}}, "failed": {"barrier for electrons": "an error in a change of 0.34 eV, against a bar of 0.17 and 0.33 for predicting no change"}}, "limits": "The atoms are at rest and the interfaces abrupt. Each layer is taken as coherent and uniform, whether or not it could be grown so. This method's gaps are mostly too small, by up to about 0.3 eV in cubic III–V compounds, 0.5 in cubic II–VI ones and 0.9 in ZnO, so it can close a narrow gap that is really open. Real interfaces between families mix and dope each other, which is left out. Against the centre of the top levels in cells of 256 atoms, in r²SCAN without spin–orbit coupling, an alloy's valence edge was mostly within 0.04 eV, but up to 0.12 too low in alloys of very unlike anions, whose highest, partly localised level lay up to 0.18 above it. The small cell also mixes the valleys, so the conduction edge can lie 0.3 eV above the cell's lowest level, and is then uncertain by about 0.1.", "definition": "A barrier is the step in energy that a carrier meets in passing from the first layer into the second, as the mean of the superlattice's two interfaces. For electrons it is the second layer's conduction edge less the first's, and for holes the first layer's valence edge less the second's.", "barriers_eV": {"HSE06": {"electrons": -0.078, "holes": 1.385}, "HSE06 with spin–orbit coupling": {"electrons": -0.078, "holes": 1.437}}, "alignment_as_calculated": "of type II, with electrons in the second layer and holes in the first, whose edges lie 0.97 eV apart, though its smaller barrier is near enough to zero for the method's error to change the type", "first_layer": {"material": "Al0.1875Ga0.8125P0.5Sb0.5", "cell": "one special quasirandom structure of 32 atoms", "unstrained_a_by_Vegards_law_A": 5.78, "mean_strain_in_plane_percent": -2.25, "strain_along_growth_axis_percent": 1.26, "mean_tensile_stress_in_plane_GPa": -3.3, "mean_bond_lengths_A": {"Al–P": 2.367, "Al–Sb": 2.611, "Ga–P": 2.372, "Ga–Sb": 2.589}, "band_gap_eV": {"HSE06": 1.156, "HSE06 with spin–orbit coupling": 1.05}, "HSE06_valleys_above_conduction_edge_eV": {"X": [0.46, 0.44, 0.0], "Δ": [0.4, 0.39, 0.03], "L": [0.61, 0.62, 0.22, 0.27], "Γ": [0.55]}, "splitting_of_top_two_valence_bands_from_its_parents_under_this_strain_eV": 0.15, "small_cells_own_highest_level_above_the_valence_edge_eV": 0.086, "structure_before_relaxing": {"cell_A": [[7.99, 0.0, 0.0], [0.0, 11.3, 0.0], [0.0, 0.0, 8.286]], "symbols": ["Al", "P", "Ga", "Sb", "Ga", "P", "Ga", "Sb", "Al", "P", "Al", "Sb", "Ga", "Sb", "Ga", "P", "Ga", "P", "Ga", "Sb", "Ga", "Sb", "Ga", "P", "Ga", "Sb", "Ga", "P", "Ga", "Sb", "Ga", "P"], "positions_A": [[0.0, 0.0, 1.036], [0.0, 1.412, 3.107], [1.998, 2.825, 3.107], [1.998, 4.238, 1.036], [0.0, 0.0, 5.179], [0.0, 1.412, 7.251], [1.998, 2.825, 7.251], [1.998, 4.238, 5.179], [0.0, 5.65, 1.036], [0.0, 7.062, 3.107], [1.998, 8.475, 3.107], [1.998, 9.888, 1.036], [0.0, 5.65, 5.179], [0.0, 7.062, 7.251], [1.998, 8.475, 7.251], [1.998, 9.888, 5.179], [3.995, 0.0, 1.036], [3.995, 1.412, 3.107], [5.993, 2.825, 3.107], [5.993, 4.238, 1.036], [3.995, 0.0, 5.179], [3.995, 1.412, 7.251], [5.993, 2.825, 7.251], [5.993, 4.238, 5.179], [3.995, 5.65, 1.036], [3.995, 7.062, 3.107], [5.993, 8.475, 3.107], [5.993, 9.888, 1.036], [3.995, 5.65, 5.179], [3.995, 7.062, 7.251], [5.993, 8.475, 7.251], [5.993, 9.888, 5.179]]}, "structure_after_relaxing": {"cell_A": [[7.99, 0.0, 0.0], [0.0, 11.3, 0.0], [0.0, 0.0, 8.277]], "symbols": ["Al", "P", "Ga", "Sb", "Ga", "P", "Ga", "Sb", "Al", "P", "Al", "Sb", "Ga", "Sb", "Ga", "P", "Ga", "P", "Ga", "Sb", "Ga", "Sb", "Ga", "P", "Ga", "Sb", "Ga", "P", "Ga", "Sb", "Ga", "P"], "positions_A": [[-0.138, 0.149, 1.034], [-0.043, 1.31, 3.14], [2.002, 2.527, 3.121], [1.927, 4.138, 1.095], [-0.029, 0.017, 5.157], [-0.074, 1.309, 7.192], [1.81, 2.681, 7.243], [1.971, 4.148, 5.133], [-0.009, 5.855, 1.243], [-0.067, 7.156, 3.194], [1.835, 8.511, 3.275], [1.978, 9.923, 1.047], [-0.141, 5.661, 5.022], [-0.038, 7.109, 7.204], [1.998, 8.649, 7.033], [1.951, 9.984, 5.109], [4.16, 0.012, 1.2], [4.05, 1.315, 3.16], [6.005, 2.682, 3.23], [6.047, 4.152, 1.058], [4.007, -0.102, 5.043], [4.028, 1.343, 7.221], [6.145, 2.836, 7.07], [6.074, 4.13, 5.104], [3.985, 5.66, 1.019], [4.024, 7.101, 3.154], [6.104, 8.647, 3.121], [6.054, 9.953, 1.086], [4.188, 5.488, 5.165], [4.049, 7.117, 7.173], [6.007, 8.785, 7.246], [6.022, 9.952, 5.139]]}}, "second_layer": {"material": "ZnS0.375Se0.625", "cell": "one special quasirandom structure of 32 atoms", "unstrained_a_by_Vegards_law_A": 5.544, "mean_strain_in_plane_percent": 1.91, "strain_along_growth_axis_percent": -1.38, "mean_tensile_stress_in_plane_GPa": 2.6, "mean_bond_lengths_A": {"Zn–S": 2.364, "Zn–Se": 2.456}, "band_gap_eV": {"HSE06": 2.463, "HSE06 with spin–orbit coupling": 2.409}, "HSE06_valleys_above_conduction_edge_eV": {"Γ": [0.0], "L": [1.16, 1.17, 1.4, 1.4], "X": [1.37, 1.37, 1.37], "Δ": [1.5, 1.5, 1.49]}, "splitting_of_top_two_valence_bands_from_its_parents_under_this_strain_eV": 0.147, "small_cells_own_highest_level_above_the_valence_edge_eV": 0.007, "structure_before_relaxing": {"cell_A": [[7.99, 0.0, 0.0], [0.0, 11.3, 0.0], [0.0, 0.0, 7.752]], "symbols": ["Zn", "S", "Zn", "S", "Zn", "Se", "Zn", "S", "Zn", "Se", "Zn", "Se", "Zn", "Se", "Zn", "S", "Zn", "S", "Zn", "Se", "Zn", "Se", "Zn", "S", "Zn", "Se", "Zn", "Se", "Zn", "Se", "Zn", "Se"], "positions_A": [[0.0, 0.0, 0.969], [0.0, 1.412, 2.907], [1.998, 2.825, 2.907], [1.998, 4.238, 0.969], [0.0, 0.0, 4.845], [0.0, 1.412, 6.783], [1.998, 2.825, 6.783], [1.998, 4.238, 4.845], [0.0, 5.65, 0.969], [0.0, 7.062, 2.907], [1.998, 8.475, 2.907], [1.998, 9.888, 0.969], [0.0, 5.65, 4.845], [0.0, 7.062, 6.783], [1.998, 8.475, 6.783], [1.998, 9.888, 4.845], [3.995, 0.0, 0.969], [3.995, 1.412, 2.907], [5.993, 2.825, 2.907], [5.993, 4.238, 0.969], [3.995, 0.0, 4.845], [3.995, 1.412, 6.783], [5.993, 2.825, 6.783], [5.993, 4.238, 4.845], [3.995, 5.65, 0.969], [3.995, 7.062, 2.907], [5.993, 8.475, 2.907], [5.993, 9.888, 0.969], [3.995, 5.65, 4.845], [3.995, 7.062, 6.783], [5.993, 8.475, 6.783], [5.993, 9.888, 4.845]]}, "structure_after_relaxing": {"cell_A": [[7.99, 0.0, 0.0], [0.0, 11.3, 0.0], [0.0, 0.0, 7.732]], "symbols": ["Zn", "S", "Zn", "S", "Zn", "Se", "Zn", "S", "Zn", "Se", "Zn", "Se", "Zn", "Se", "Zn", "S", "Zn", "S", "Zn", "Se", "Zn", "Se", "Zn", "S", "Zn", "Se", "Zn", "Se", "Zn", "Se", "Zn", "Se"], "positions_A": [[0.004, 0.076, 1.035], [0.02, 1.467, 2.923], [1.998, 2.81, 2.907], [1.998, 4.209, 0.992], [0.072, 0.006, 4.768], [0.021, 1.459, 6.746], [1.998, 2.915, 6.762], [1.998, 4.217, 4.81], [0.074, 5.575, 0.976], [0.021, 7.042, 2.92], [1.998, 8.501, 2.966], [1.998, 9.935, 0.98], [0.002, 5.512, 4.825], [0.021, 7.04, 6.746], [1.998, 8.523, 6.693], [1.998, 9.937, 4.813], [3.991, 0.076, 1.035], [3.975, 1.467, 2.923], [5.993, 2.747, 2.962], [5.993, 4.219, 0.987], [3.923, 0.006, 4.768], [3.974, 1.459, 6.746], [5.993, 2.848, 6.694], [5.993, 4.217, 4.804], [3.921, 5.575, 0.976], [3.974, 7.042, 2.92], [5.993, 8.431, 2.902], [5.993, 9.94, 0.983], [3.993, 5.512, 4.825], [3.974, 7.04, 6.746], [5.993, 8.455, 6.764], [5.993, 9.942, 4.817]]}}, "superlattice_before_relaxing": {"cell_A": [[7.99, 0.0, 0.0], [0.0, 11.3, 0.0], [0.0, 0.0, 32.018]], "symbols": ["Al", "P", "Ga", "Sb", "Ga", "P", "Ga", "Sb", "Al", "P", "Al", "Sb", "Ga", "Sb", "Ga", "P", "Ga", "P", "Ga", "Sb", "Ga", "Sb", "Ga", "P", "Ga", "Sb", "Ga", "P", "Ga", "Sb", "Ga", "P", "Al", "P", "Ga", "Sb", "Ga", "P", "Ga", "Sb", "Al", "P", "Al", "Sb", "Ga", "Sb", "Ga", "P", "Ga", "P", "Ga", "Sb", "Ga", "Sb", "Ga", "P", "Ga", "Sb", "Ga", "P", "Ga", "Sb", "Ga", "P", "Zn", "S", "Zn", "S", "Zn", "Se", "Zn", "S", "Zn", "Se", "Zn", "Se", "Zn", "Se", "Zn", "S", "Zn", "S", "Zn", "Se", "Zn", "Se", "Zn", "S", "Zn", "Se", "Zn", "Se", "Zn", "Se", "Zn", "Se", "Zn", "S", "Zn", "S", "Zn", "Se", "Zn", "S", "Zn", "Se", "Zn", "Se", "Zn", "Se", "Zn", "S", "Zn", "S", "Zn", "Se", "Zn", "Se", "Zn", "S", "Zn", "Se", "Zn", "Se", "Zn", "Se", "Zn", "Se"], "positions_A": [[7.852, 0.149, 1.034], [7.947, 1.31, 3.14], [2.002, 2.527, 3.121], [1.927, 4.138, 1.095], [7.961, 0.017, 5.157], [7.916, 1.309, 7.192], [1.81, 2.681, 7.243], [1.971, 4.148, 5.133], [7.982, 5.855, 1.243], [7.923, 7.156, 3.194], [1.835, 8.511, 3.275], [1.978, 9.923, 1.047], [7.85, 5.661, 5.022], [7.952, 7.109, 7.204], [1.998, 8.649, 7.033], [1.951, 9.984, 5.109], [4.16, 0.012, 1.2], [4.05, 1.315, 3.16], [6.005, 2.682, 3.23], [6.047, 4.152, 1.058], [4.007, 11.198, 5.043], [4.028, 1.343, 7.221], [6.145, 2.836, 7.07], [6.074, 4.13, 5.104], [3.985, 5.66, 1.019], [4.024, 7.101, 3.154], [6.104, 8.647, 3.121], [6.054, 9.953, 1.086], [4.188, 5.488, 5.165], [4.049, 7.117, 7.173], [6.007, 8.785, 7.246], [6.022, 9.952, 5.139], [7.852, 0.149, 9.311], [7.947, 1.31, 11.417], [2.002, 2.527, 11.397], [1.927, 4.138, 9.372], [7.961, 0.017, 13.434], [7.916, 1.309, 15.469], [1.81, 2.681, 15.52], [1.971, 4.148, 13.41], [7.982, 5.855, 9.52], [7.923, 7.156, 11.471], [1.835, 8.511, 11.552], [1.978, 9.923, 9.324], [7.85, 5.661, 13.299], [7.952, 7.109, 15.481], [1.998, 8.649, 15.31], [1.951, 9.984, 13.386], [4.16, 0.012, 9.477], [4.05, 1.315, 11.437], [6.005, 2.682, 11.506], [6.047, 4.152, 9.335], [4.007, 11.198, 13.32], [4.028, 1.343, 15.498], [6.145, 2.836, 15.346], [6.074, 4.13, 13.38], [3.985, 5.66, 9.296], [4.024, 7.101, 11.43], [6.104, 8.647, 11.398], [6.054, 9.953, 9.362], [4.188, 5.488, 13.442], [4.049, 7.117, 15.45], [6.007, 8.785, 15.523], [6.022, 9.952, 13.416], [0.004, 0.076, 17.589], [0.02, 1.467, 19.477], [1.998, 2.81, 19.461], [1.998, 4.209, 17.545], [0.072, 0.006, 21.322], [0.021, 1.459, 23.299], [1.998, 2.915, 23.316], [1.998, 4.217, 21.363], [0.074, 5.575, 17.529], [0.021, 7.042, 19.474], [1.998, 8.501, 19.519], [1.998, 9.935, 17.534], [0.002, 5.512, 21.378], [0.021, 7.04, 23.3], [1.998, 8.523, 23.247], [1.998, 9.937, 21.367], [3.991, 0.076, 17.589], [3.975, 1.467, 19.477], [5.993, 2.747, 19.516], [5.993, 4.219, 17.541], [3.923, 0.006, 21.322], [3.974, 1.459, 23.299], [5.993, 2.848, 23.247], [5.993, 4.217, 21.357], [3.921, 5.575, 17.529], [3.974, 7.042, 19.474], [5.993, 8.431, 19.456], [5.993, 9.94, 17.537], [3.993, 5.512, 21.378], [3.974, 7.04, 23.3], [5.993, 8.455, 23.318], [5.993, 9.942, 21.371], [0.004, 0.076, 25.321], [0.02, 1.467, 27.209], [1.998, 2.81, 27.193], [1.998, 4.209, 25.277], [0.072, 0.006, 29.054], [0.021, 1.459, 31.031], [1.998, 2.915, 31.048], [1.998, 4.217, 29.095], [0.074, 5.575, 25.261], [0.021, 7.042, 27.206], [1.998, 8.501, 27.251], [1.998, 9.935, 25.266], [0.002, 5.512, 29.11], [0.021, 7.04, 31.032], [1.998, 8.523, 30.979], [1.998, 9.937, 29.099], [3.991, 0.076, 25.321], [3.975, 1.467, 27.209], [5.993, 2.747, 27.248], [5.993, 4.219, 25.273], [3.923, 0.006, 29.054], [3.974, 1.459, 31.031], [5.993, 2.848, 30.979], [5.993, 4.217, 29.089], [3.921, 5.575, 25.261], [3.974, 7.042, 27.206], [5.993, 8.431, 27.188], [5.993, 9.94, 25.269], [3.993, 5.512, 29.11], [3.974, 7.04, 31.032], [5.993, 8.455, 31.05], [5.993, 9.942, 29.103]]}, "superlattice_after_relaxing": {"cell_A": [[7.99, 0.0, 0.0], [0.0, 11.3, 0.0], [0.0, 0.0, 32.018]], "symbols": ["Al", "P", "Ga", "Sb", "Ga", "P", "Ga", "Sb", "Al", "P", "Al", "Sb", "Ga", "Sb", "Ga", "P", "Ga", "P", "Ga", "Sb", "Ga", "Sb", "Ga", "P", "Ga", "Sb", "Ga", "P", "Ga", "Sb", "Ga", "P", "Al", "P", "Ga", "Sb", "Ga", "P", "Ga", "Sb", "Al", "P", "Al", "Sb", "Ga", "Sb", "Ga", "P", "Ga", "P", "Ga", "Sb", "Ga", "Sb", "Ga", "P", "Ga", "Sb", "Ga", "P", "Ga", "Sb", "Ga", "P", "Zn", "S", "Zn", "S", "Zn", "Se", "Zn", "S", "Zn", "Se", "Zn", "Se", "Zn", "Se", "Zn", "S", "Zn", "S", "Zn", "Se", "Zn", "Se", "Zn", "S", "Zn", "Se", "Zn", "Se", "Zn", "Se", "Zn", "Se", "Zn", "S", "Zn", "S", "Zn", "Se", "Zn", "S", "Zn", "Se", "Zn", "Se", "Zn", "Se", "Zn", "S", "Zn", "S", "Zn", "Se", "Zn", "Se", "Zn", "S", "Zn", "Se", "Zn", "Se", "Zn", "Se", "Zn", "Se"], "positions_A": [[7.865, 0.133, 1.165], [7.946, 1.419, 3.171], [1.995, 2.658, 3.094], [1.936, 4.232, 1.029], [7.966, 0.131, 5.189], [7.918, 1.424, 7.214], [1.808, 2.798, 7.26], [1.957, 4.246, 5.134], [7.984, 5.927, 1.189], [7.914, 7.25, 3.149], [1.825, 8.607, 3.334], [1.974, 9.92, 1.078], [7.839, 5.76, 4.984], [7.942, 7.207, 7.17], [1.995, 8.743, 7.071], [1.945, 10.085, 5.154], [4.117, 0.044, 1.217], [4.038, 1.426, 3.129], [5.998, 2.8, 3.25], [6.039, 4.232, 1.073], [3.995, 11.309, 5.027], [4.02, 1.455, 7.204], [6.142, 2.942, 7.102], [6.068, 4.225, 5.133], [3.987, 5.742, 1.055], [4.018, 7.217, 3.166], [6.097, 8.756, 3.191], [6.028, 9.987, 1.143], [4.177, 5.574, 5.152], [4.046, 7.209, 7.165], [5.999, 8.886, 7.254], [6.02, 10.073, 5.175], [7.849, 0.254, 9.316], [7.941, 1.411, 11.418], [1.999, 2.619, 11.428], [1.928, 4.243, 9.4], [7.982, 0.141, 13.44], [7.97, 1.442, 15.462], [1.862, 2.822, 15.556], [1.963, 4.269, 13.422], [7.98, 5.956, 9.483], [7.919, 7.263, 11.424], [1.832, 8.608, 11.577], [1.969, 10.025, 9.355], [7.848, 5.776, 13.247], [7.973, 7.099, 15.471], [1.996, 8.676, 15.328], [1.95, 10.066, 13.432], [4.151, 0.116, 9.451], [4.047, 1.41, 11.417], [5.998, 2.787, 11.545], [6.044, 4.252, 9.367], [3.995, 11.304, 13.299], [4.011, 1.406, 15.488], [6.124, 2.877, 15.356], [6.065, 4.244, 13.419], [3.985, 5.762, 9.295], [4.028, 7.215, 11.421], [6.107, 8.761, 11.369], [6.048, 10.063, 9.35], [4.172, 5.609, 13.43], [4.014, 7.106, 15.528], [5.995, 8.712, 15.335], [6.029, 10.062, 13.381], [-0.015, 0.141, 17.412], [0.023, 1.36, 19.445], [1.99, 2.691, 19.486], [1.969, 4.092, 17.57], [0.074, -0.105, 21.289], [0.024, 1.349, 23.276], [2.003, 2.804, 23.303], [2.006, 4.124, 21.366], [0.074, 5.516, 17.509], [0.031, 6.934, 19.49], [1.99, 8.404, 19.463], [1.965, 9.918, 17.507], [0.009, 5.414, 21.401], [0.028, 6.943, 23.32], [2.003, 8.423, 23.228], [2.002, 9.829, 21.333], [4.011, -0.002, 17.621], [3.977, 1.372, 19.52], [6.005, 2.625, 19.505], [6.015, 4.115, 17.518], [3.929, -0.103, 21.345], [3.986, 1.354, 23.316], [6.003, 2.75, 23.234], [6.0, 4.12, 21.338], [3.916, 5.48, 17.516], [3.975, 6.942, 19.478], [6.011, 8.314, 19.399], [6.03, 9.908, 17.517], [4.004, 5.423, 21.389], [3.985, 6.951, 23.303], [6.007, 8.366, 23.303], [5.997, 9.829, 21.332], [0.009, -0.023, 25.309], [0.027, 1.364, 27.21], [2.004, 2.713, 27.16], [2.001, 4.112, 25.255], [0.058, -0.13, 29.037], [-0.025, 1.326, 31.03], [1.988, 2.769, 30.966], [2.003, 4.119, 29.053], [0.078, 5.481, 25.289], [0.027, 6.935, 27.249], [2.003, 8.395, 27.223], [2.004, 9.837, 25.245], [-0.006, 5.402, 29.164], [-0.024, 7.056, 31.052], [2.02, 8.479, 30.971], [2.001, 9.843, 29.053], [4.004, -0.03, 25.339], [3.98, 1.368, 27.226], [6.0, 2.643, 27.226], [5.999, 4.12, 25.258], [3.936, -0.108, 29.067], [4.001, 1.328, 31.064], [5.98, 2.786, 30.978], [5.995, 4.114, 29.065], [3.925, 5.476, 25.254], [3.976, 6.935, 27.207], [5.995, 8.322, 27.213], [6.003, 9.831, 25.28], [4.011, 5.414, 29.125], [4.03, 7.044, 30.987], [5.986, 8.592, 31.259], [5.989, 9.835, 29.128]]}, "run_times": ["r²SCAN+rVV10 relaxation of a strained layer in VASP, 2 runs (32 atoms): 1,999 to 2,093 s each on 16 vCPUs (AMD EPYC, Intel Xeon).", "r²SCAN and HSE06 levels of a strained layer in VASP, 2 runs (32 atoms): 1,327 to 2,212 s each on 16 vCPUs (AMD EPYC, Intel Xeon).", "r²SCAN levels of a strained layer, without and with spin–orbit coupling, in VASP, 2 runs (32 atoms): 474 to 731 s each on 16 vCPUs (AMD EPYC).", "r²SCAN relaxation of the superlattice in VASP (128 atoms): 3,675 s on 60 vCPUs (AMD EPYC)."]}